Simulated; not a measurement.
{"formula": "Zn3Ga7", "space_group": "C2/m", "property": "relaxed structure and formation energy", "method": {"name": "r²SCAN", "program": "dft", "known_error": "On alloys and other crystals with few anions or none in our tests, it missed measured formation enthalpies by 0.05 eV per atom and volumes by 1.5% on average. Its competing phases and elements may have used any of our builds. Put on one zero, their energies agreed within 0.13 meV per atom in nine of ten, but about one magnetic run in fifty ended in another state."}, "notes": ["A learned potential took the relaxation's first steps, and DFT finished it. No distortion of lower symmetry was looked for, except any that an order of spins or orbitals brings, so the crystal may be unstable against one.", "The hull is built from a list of measured and predicted phases of these elements, in the same method. Most of those were relaxed by a learned potential and then loosely by DFT, which in a few left the potential's cell as it was.", "The states at the Fermi level are averaged over about 0.1 eV.", "A label such as Zn1 counts that element's sites, in the structure's order.", "The formation energy is relative to hcp Zn and α-Ga.", "Our list of phases has no other structure of this formula, so none was compared."], "structure": {"cell": {"a": 14.97, "b": 4.026, "c": 5.647, "beta": 101.49}, "sites": [["Zn", "2a", 0, 0, 0], ["Zn", "4i", 0.2037, 0, 0.5992], ["Ga", "2c", 0, 0, 0.5], ["Ga", "4i", 0.201, 0, 0.1031], ["Ga", "4i", 0.3972, 0, 0.696], ["Ga", "4i", 0.4013, 0, 0.1996]], "relaxed_in": "r²SCAN", "before_relaxation": {"source": "a calculated one from the Alexandria database", "space_group": "C2/m", "cell": {"a": 14.392, "b": 4.16, "c": 6.003, "beta": 100.17}, "sites": [["Zn", "2a", 0, 0, 0], ["Zn", "4i", 0.2014, 0, 0.5969], ["Ga", "2c", 0, 0, 0.5], ["Ga", "4i", 0.2014, 0, 0.1051], ["Ga", "4i", 0.397, 0, 0.6935], ["Ga", "4i", 0.4022, 0, 0.1966]]}}, "values": {"formation_energy_eV_per_atom": 0.124, "energy_above_hull_meV_per_atom": 124, "cohesive_energy_eV_per_atom": 2.3, "band_gap_eV": 0.0, "states_at_fermi_level_per_eV_per_atom": 0.33, "unenhanced_sommerfeld_coefficient_mJ_per_K2_per_mol_of_atoms": 0.78, "density_g_per_cm3": 6.81, "volume_Å3_per_atom": 16.68, "magnetic_order": "none", "dimensions_of_bonding": 3, "is_polar": false, "nearest_neighbours_Å": {"Zn–Ga": 2.79, "Ga–Ga": 2.82}, "neighbours": {"Zn1": "12 Ga at 2.82 to 2.95 Å [cuboctahedron]", "Zn2": "10 Ga at 2.79 to 2.99 Å and 2 Zn at 2.80 Å [cuboctahedron]", "Ga1": "4 Zn (2 at 2.82 and 2 at 2.99 Å) and 8 Ga (4 at 2.85 and 4 at 2.88 Å) [cuboctahedron]", "Ga2": "5 Zn at 2.79 to 2.95 Å and 7 Ga at 2.86 to 2.94 Å [cuboctahedron]", "Ga3": "7 Ga at 2.82 to 2.96 Å and 5 Zn (1 at 2.84, 2 at 2.85 and 2 at 2.88 Å) [cuboctahedron]", "Ga4": "8 Ga at 2.82 to 2.96 Å and 4 Zn (2 at 2.86 and 2 at 2.92 Å) [cuboctahedron]"}, "lowest_mixture_of_other_formulas": [{"formula": "Ga", "share_of_atoms": 0.7}, {"formula": "Zn", "share_of_atoms": 0.3}], "energy_above_that_mixture_meV_per_atom": 124}, "notes_on_the_results": {"notes": ["No lower state came from starting with parallel spins."]}, "run_times": {"relaxation_and_ground_state": ["The learned potential PET-MAD, first guess at the structure, which DFT may not use (10 atoms): 13 s on 4 vCPUs (AMD EPYC).", "r²SCAN single point, 2 runs (10 atoms): 12 s (200 k-points, light settings) and 14 s (72 k-points, spin-polarised) on 4 vCPUs (AMD EPYC).", "r²SCAN single point, 3 runs (10 atoms): from 7 s (200 k-points, spin-polarised, light settings) to 10 s (576 k-points) on 16 vCPUs, summing to 25 s.", "r²SCAN relaxation, 2 runs (10 atoms): 25 s (240 k-points, 15 steps) and 65 s (576 k-points, 14 steps) on 16 vCPUs (AMD EPYC).", "r²SCAN single point with band energies (10 atoms, 280 k-points, bands at 404 k-points): 14 s on 16 vCPUs (AMD EPYC).", "Together these used 37 vCPU-minutes."]}}